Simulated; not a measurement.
{"formula": "LaPtAl", "space_group": "P-62m", "property": "orbital make-up of the electronic states", "method": {"name": "r²SCAN, with Löwdin's projections of the states", "program": "our DFT code", "known_error": "In our tests on 61 crystals, our DFT code and VASP agreed within 0.05 eV on a centre and 1 point on a share nine times in ten, but another choice of orbitals often changes a share by 10 to 60% of itself, and typically moves a centre by 0.1 eV, or by 0.3 for an early metal's d and 0.7 for a metal's p."}, "notes": ["Our DFT code projects the states on free atoms' orbitals, made orthogonal by Löwdin's method, and our own script averages over energy, so counts and shares are approximate.", "A shell's centre is the mean energy of the middle 80% of its filled states, over all its element's atoms, and its marks are the means around their 10% and 90% points. Its count includes its share of the bonds, so a formally empty shell has one too.", "Energies are from the Fermi level, and states are counted down to −12 eV, or −17 for La 5d and Al 3p. A shell may have gaps between its marks, so its centre is a mean and needn't be a level. Weight in a distant band can pull a mark far out, and the centre too.", "Densities of states are of both spins, and are converged to about 5%, except beside narrow peaks and in dips. Those at the Fermi level are averaged over about 0.1 eV, so beside a steep edge they take in its tail.", "The rest of the states lies in shells that aren't named, such as most elements' outer s, or in no orbital, as between the atoms. Most metals' empty p shells aren't projected on, so their neighbours' counts and shares take in part of that weight.", "The d shell of La is wide enough to take in part of the neighbours' states, so its weight in the filled states and at the Fermi level can be too high.", "The f shell of La is empty in the free atom, so its count is mixed in from other states, and its weight in the filled states and at the Fermi level depends much on the projection.", "These states are calculated without spin–orbit coupling, which would split Pt 5d."], "caution": "The crystal's structure or ground state is in some doubt; see the notes after the results.", "structure": {"cell": {"a": 7.322, "c": 4.235}, "sites": [["La", "3f", 0.4233, 0, 0], ["Pt", "1a", 0, 0, 0], ["Pt", "2d", "1/3", "2/3", 0.5], ["Al", "3g", 0.7769, 0, 0.5]], "relaxed_in": "r²SCAN", "starting_structure": "a calculated one from the Open Quantum Materials Database"}, "values": {"filled_shells": {"La 5d": {"electrons_per_atom": 2.2, "centre_eV": -2.73, "lower_mark_eV": -5.4, "upper_mark_eV": -0.4}, "La 4f": {"electrons_per_atom": 0.2, "centre_eV": -2.19, "lower_mark_eV": -4.2, "upper_mark_eV": -0.2}, "Pt 5d": {"electrons_per_atom": 8.9, "centre_eV": -3.67, "lower_mark_eV": -4.7, "upper_mark_eV": -2.7}, "Al 3p": {"electrons_per_atom": 2.1, "centre_eV": -2.76, "lower_mark_eV": -6.5, "upper_mark_eV": -0.4}}, "states_at_the_fermi_level_per_eV_per_atom": 0.65, "mean_states_per_eV_per_atom_in_ranges_from_the_fermi_level": {"−1.5 to 0 eV": 0.5, "−0.3 to 0 eV": 0.5, "0 to 0.3 eV": 0.66, "0 to 1.5 eV": 0.51}, "shares_at_the_fermi_level_percent": {"La 5d": 39, "Al 3p": 33, "Pt 5d": 11, "La 4f": 6, "the rest": 11}, "states_at_the_fermi_level_per_eV_per_atom_of_its_element": {"La 5d": 0.75, "La 4f": 0.12, "Pt 5d": 0.21, "Al 3p": 0.64}}, "ground_state": {"method": "r²SCAN", "program": "our DFT code", "energy_above_hull_meV_per_atom": 13, "magnetic_order": "none"}, "notes_on_the_results": {"notes": ["Within 1.5 eV of the Fermi level the density of states, per eV and atom and averaged over about 0.1 eV, is highest (0.92) at the upper end of that range. Within 1.5 eV of the Fermi level it is lowest (0.23) at −1.30 eV.", "The remaining notes are on the crystal's structure and ground state.", "The crystal lies 13 meV per atom above another structure of this formula, one from the Materials Project in space group Pnma."]}, "run_times": {"this_property": ["Our DFT code, r²SCAN single point with density of states (9 atoms, 324 k-points, 1,936-point k-mesh for the density of states): 23 s on 16 vCPUs (AMD EPYC)."]}}